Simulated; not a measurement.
{"formula": "Ti2Pd3Au", "space_group": "P4mm", "property": "Mössbauer parameters", "of": {"nucleus": "197Au"}, "method": {"name": "r²SCAN", "program": "dft", "known_error": "Those of linear gold(I) were 11 to 38% too small, and those of square-planar gold(III) up to 1.9 mm/s off, most of all where the measured one is near zero."}, "notes": ["Spin–orbit coupling is left out, which can move the gradients at and beside Au. In our tests it moved some heavy elements' by next to nothing, and Bi's in Bi₂Se₃ by over half.", "The line was fitted to shifts from −1.47 to +2.45 mm/s, so one outside that range may be further off."], "values": {"sites": {"Au": {"isomer_shift_mm_per_s": null, "quadrupole_splitting_mm_per_s": -2.01, "Vzz_1e21_V_per_m2": -18.9, "asymmetry": 0, "Vzz_axis": "along c (along its bonds to Pd and Ti)"}}}, "structure": {"cell": {"a": 3.307, "c": 8.557}, "sites": [["Ti", "1a", 0, 0, 0], ["Ti", "1b", 0.5, 0.5, 0.4849], ["Pd", "1a", 0, 0, 0.3285], ["Pd", "1a", 0, 0, 0.6448], ["Pd", "1b", 0.5, 0.5, 0.1487], ["Au", "1b", 0.5, 0.5, 0.8274]], "relaxed_in": "r²SCAN", "starting_structure": "a guess, made by putting other elements into another crystal's structure, and relaxing or resizing it with learned potentials"}, "ground_state": {"method": "r²SCAN", "program": "dft", "energy_above_hull_meV_per_atom": 0, "magnetic_order": "none"}, "notes_on_the_results": {"notes": ["The parameters are for atoms at rest. Velocities are for the γ ray of 77.3 keV. The splitting has the sign of eQVzz, for the ground level's tabulated quadrupole moment Q of +547 mb (Stone, IAEA, INDC(NDS)-0833, 2021).", "At Au the isomer shift comes out as +4.31 mm/s.", "By Löwdin's projections in the DFT code, Au's d orbitals hold 9.60 electrons, and dxy + dx²−y² − (dxz + dyz)/2 − dz² is +0.03, with z along the axis of Vzz. These counts move charge from anions to cations, so they compare only between sites with like neighbours, and to about 0.03 electron. A positive imbalance makes Vzz more positive, but uneven p orbitals, which aren't counted, often outweigh it.", "The isomer shift is against a source in Pt, from the density at the nucleus by a straight line that is fitted to the measured shifts of 12 sites. It misses those by nearly a fifth of their range, so the shift isn't given as a value."]}, "run_times": {"this_property": ["r²SCAN single point with electric field gradients (6 atoms, 4,332 k-points): 1.9 min on 4 vCPUs (Intel Xeon).", "r²SCAN single point with electric field gradients on a coarser k-mesh as a check (6 atoms, 1,960 k-points): 19 s on 4 vCPUs (Intel Xeon).", "r²SCAN single point (6 atoms, 968 k-points): 24 s on 4 vCPUs (AMD EPYC).", "Together these used 11 vCPU-minutes."]}}